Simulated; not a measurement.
{"formula": "La2Ni3ZnP4", "space_group": "P-4m2", "property": "orbital make-up of the electronic states", "method": {"name": "r²SCAN, with Löwdin's projections of the states", "program": "our DFT code", "known_error": "In our tests on 61 crystals, our DFT code and VASP agreed within 0.05 eV on a centre and 1 point on a share nine times in ten, but another choice of orbitals often changes a share by 10 to 60% of itself, and typically moves a centre by 0.1 eV, or by 0.3 for an early metal's d and 0.7 for a metal's p."}, "notes": ["Our DFT code projects the states on free atoms' orbitals, made orthogonal by Löwdin's method, and our own script averages over energy, so counts and shares are approximate.", "A shell's centre is the mean energy of the middle 80% of its filled states, over all its element's atoms, and its marks are the means around their 10% and 90% points. Its count includes its share of the bonds, so a formally empty shell has one too.", "In our tests against measurement (in arXiv:1505.05245 and arXiv:2007.11150), r²SCAN put the d states of Zn and Cd 1.6 to 3.2 eV too high.", "Energies are from the Fermi level, and states are counted down to −12 eV, or −17 for La 5d, Zn 3d and P 3p. A shell may have gaps between its marks, so its centre is a mean and needn't be a level. Weight in a distant band can pull a mark far out, and the centre too.", "Densities of states are of both spins, and are converged to about 5%, except beside narrow peaks and in dips. Those at the Fermi level are averaged over about 0.1 eV, so beside a steep edge they take in its tail.", "The rest of the states lies in shells that aren't named, such as most elements' outer s, or in no orbital, as between the atoms. Most metals' empty p shells aren't projected on, so their neighbours' counts and shares take in part of that weight.", "The d shell of La is wide enough to take in part of the neighbours' states, so its weight in the filled states and at the Fermi level can be too high.", "The f shell of La is empty in the free atom, so its count is mixed in from other states, and its weight in the filled states and at the Fermi level depends much on the projection."], "structure": {"cell": {"a": 4.133, "c": 9.374}, "sites": [["La", "2g", 0, 0.5, 0.2588], ["Ni", "1a", 0, 0, 0], ["Ni", "2g", 0, 0.5, 0.6054], ["Zn", "1b", 0.5, 0.5, 0], ["P", "1c", 0.5, 0.5, 0.5], ["P", "1d", 0, 0, 0.5], ["P", "2g", 0, 0.5, 0.8612]], "relaxed_in": "r²SCAN", "starting_structure": "a calculated one from the Alexandria database"}, "values": {"filled_shells": {"La 5d": {"electrons_per_atom": 2.4, "centre_eV": null, "lower_mark_eV": null, "upper_mark_eV": -0.9}, "La 4f": {"electrons_per_atom": 0.3, "centre_eV": -2.27, "lower_mark_eV": -6.2, "upper_mark_eV": -0.4}, "Ni 3d": {"electrons_per_atom": 8.9, "centre_eV": -2.42, "lower_mark_eV": -4.4, "upper_mark_eV": -1.1}, "Zn 3d": {"electrons_per_atom": 9.9, "centre_eV": -8.38, "lower_mark_eV": -8.5, "upper_mark_eV": -8.0}, "P 3p": {"electrons_per_atom": 3.8, "centre_eV": -4.38, "lower_mark_eV": -6.9, "upper_mark_eV": -1.5}}, "states_at_the_fermi_level_per_eV_per_atom": 0.33, "mean_states_per_eV_per_atom_in_ranges_from_the_fermi_level": {"−1.5 to 0 eV": 0.55, "−0.3 to 0 eV": 0.27, "0 to 0.3 eV": 0.32, "0 to 1.5 eV": 0.37}, "shares_at_the_fermi_level_percent": {"Ni 3d": 43, "P 3p": 29, "La 5d": 11, "La 4f": 5, "the rest": 11}, "states_at_the_fermi_level_per_eV_per_atom_of_its_element": {"La 5d": 0.18, "La 4f": 0.085, "Ni 3d": 0.47, "Zn 3d": 0.011, "P 3p": 0.24}}, "ground_state": {"method": "r²SCAN", "program": "our DFT code", "energy_above_hull_meV_per_atom": 45, "magnetic_order": "none"}, "notes_on_the_results": {"notes": ["Part of La 5d lies far down, among the s bands, which pull its lower mark down to −10.5 eV, and can pull its centre too, which comes out at −3.90 eV, so neither is given as a value.", "Within 1.5 eV of the Fermi level the density of states, per eV and atom and averaged over about 0.1 eV, is highest (1.07) at the lower end of that range. Within 1.5 eV of the Fermi level it is lowest (0.24) at −0.20 eV."]}, "run_times": {"this_property": ["Our DFT code, r²SCAN single point with density of states (10 atoms, 324 k-points, 1,792-point k-mesh for the density of states): 30 s on 16 vCPUs (AMD EPYC)."]}}